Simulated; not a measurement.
{"property": "core-level binding energies and their shifts (XPS)", "surface": "bare Al(111)", "species": "What this step leaves on the surface.", "step": "Dissociative adsorption, on bare Al(111): CCTBA dissociates at its Co–C bond", "equation": "CCTBA → CO* + C₁₁H₁₀Co₂O₅*", "notation": "A star marks what is bound to the surface.", "molecules": ["CCTBA, dicobalt hexacarbonyl tert-butylacetylene"], "structure_from": "r²SCAN+rVV10 in our DFT code relaxed it, after a search with a learned potential. In that functional the step's energy is -0.53 eV, where a negative one is downhill. That doesn't show that the step occurs, and the product may have lower forms.", "series": ["Core levels after a step on several surfaces: CCTBA dissociates at its Co–C bond, changing the surface"], "slab": "The slab was cut from the bulk crystal, with 4 atomic layers. The lowest 2 are held at the bulk's places. Here its cell has 64 Al, 12 C, 2 Co, 6 O and 10 H in all, on 1.10 nm², which makes 0.91 of the added species per nm².", "definition": "A binding energy is the energy that takes one electron out of that atom's core shell, with the other electrons relaxed and the nuclei held, as in the main line of an X-ray photoelectron spectrum (XPS). It counts from the Fermi level. For a shift from a gas, the clean face's work function is added. A shift is this line less the other, so that a positive one is a higher binding energy. Its initial-state part is the change in the depth of the shell's Kohn–Sham level without a hole, and its final-state part is the rest, which is negative where the hole is better screened. Satellites, multiplets and vibrations are left out.", "method": "Plane-wave PAW DFT in VASP 6.6.1, in r²SCAN, RPBE and PBEsol, all on that one structure, with a cutoff of 450 eV, real-space projectors, Gaussian smearing of 0.15 eV, a Γ-centred 3×3 mesh, and the Coulomb kernel cut off across the vacuum. The PAW files are Al_GW, C, Co, O and H. Each energy is the difference of two self-consistent total energies, with and without the hole (ΔSCF). The hole is spherical and has no spin, and the rest of the core is frozen. The runs have no spin. The electron goes to the Fermi level. Our own classical correction, for a charge and its mirror image with the calculated dipole, takes out the repulsion of the hole's periodic images. Charges are Bader's, from critic2, and count the hole's own. They're only a rough guide to a shift, since a hole makes its atom's basin swell, and the border between two atoms of one element moves easily. So a species' gain of Bader electrons overstates what the hole draws from the slab, most of all where its atom is bonded to the surface. A bond here is a distance within about 0.4 Å of the sum of two covalent radii.", "scale": "The calculation gives only differences, so each functional is made to match one measured line of each element, which no shift depends on: Co 2p3/2 at 778.06 eV from the Fermi level in CoTe₂ (as given by Shelke et al., 2025); C 1s at 290.84 eV in CH4 gas (as given by Wang and Chong, 2025); O 1s at 539.9 eV in H2O gas (as given by Ozaki et al., 2016); Al 2p3/2 at 72.7 eV from the Fermi level in aluminium (as given by Preobrajenski et al., 2021).", "known_errors": "Our lab check was on faces of metals, clean and with atoms or small molecules. r²SCAN missed 19 measured shifts of the substrate's own top atoms by 0.07 eV on average, or 20% of their mean size (RPBE by 0.06 eV and PBEsol by 0.06 eV), and by 0.1 at most, and had the right sign in 15 of the 15 of 0.2 eV or more. It missed 34 binding energies by 0.20 eV on average, or 0.05% (RPBE by 0.26 eV and PBEsol by 0.27 eV), and by 0.7 at most. In a change of those from one species or surface to another it missed by 0.29 eV, or 23% of the changes' mean size. That met our own marks. It had no case like this one, with such a species on this sort of substrate, so these values' errors may be larger. A transition metal's own line in a compound is less sure: r²SCAN missed 6 measured shifts of Ti, Cr, Fe and Co between gases by 0.45 eV on average, or 18% (HSE06 by 0.30 eV). The scale of Co is set in a metallic crystal, and carries over to other materials less well. On such scales r²SCAN's binding energies of gases were off from measurements by -0.1 to +0.1 eV for Sn, -1.2 to -0.3 eV for Ti, -1.1 to -0.3 eV for Cr, +0.3 to +0.4 eV for Fe and +0.2 to +0.9 eV for Co (at most 0.3%), and no other element was tested. A distance between such a line and another element's has that error too, and shifts between like compounds should be surer. On the molecules by which we chose the PAW files, r²SCAN's shifts differed on average from those of all-electron PySCF, whose whole core relaxes, by 0.04 eV for Co (5%; 2 molecules; 0.17 eV in the final-state part alone), 0.05 eV for C (1%; 10 molecules; 0.03 eV in the final-state part alone), 0.03 eV for O (2%; 8 molecules; 0.05 eV in the final-state part alone) and 0.15 eV for Al (6%; 6 molecules; 0.09 eV in the final-state part alone). In tests on Al, Cu or Ru, a line moved by 0.02 eV on average and 0.07 at most with the holes twice as far apart, at the same coverage (6 holes, in PBEsol); by 0.01 eV on average and 0.02 at most with a finer k-mesh (6 holes, in PBEsol); by 0.04 eV on average and 0.14 at most with a cutoff of 600 eV and exact projectors (6 holes, in r²SCAN). At the top of a tall species the holes' distance moved one by 0.11 eV. No thicker slab of a metal was tested. No shift of a surface species from a free molecule was checked against measurements, and such a one also has the error of the face's vacuum level. The lines are for this coverage, and include the field of the species in the other cells. In three PBEsol tests outside metals, a quarter of the coverage moved a line by 0.14 to 0.37 eV, or 14 to 27% of the species' change to the vacuum level. A line also depends on its structure: bonds 0.02 Å shorter moved one molecule's Hf 4f by 0.22 eV.", "not_calculated": "The lines of 2 further sorts of atom in or beside the species.", "substrate": {"about": "Its own lines are of a hole in a supercell of 64 atoms of the bulk crystal, at the slab's calculated lattice. The scales' crystals have lattices of their own, so even a pure metal's line can differ a little from the one that sets its scale.", "binding_energy_eV": {"Al 2p3/2": {"r²SCAN": 72.65, "RPBE": 72.64, "PBEsol": 72.64}}, "clean_face's_work_function_eV": {"r²SCAN": 4.07, "RPBE": 3.97, "PBEsol": 4.1}, "work_function_with_the_species_in_r²SCAN_eV": 3.95}, "lines": [{"line": "Co 2p3/2", "atom": "Co1", "which_is": "Co in C11H10Co2O5, bonded to 4 C, and to 3 Al of the surface", "atoms_like_it_with_itself": 1, "bond_lengths_ang": {"C": [1.73, 1.75, 1.93, 1.98], "surface Al": [2.72, 2.77, 2.81]}, "height_over_the_clean_face's_outermost_heavy_atom_ang": 2.6, "binding_energy_eV": {"r²SCAN": 779.73, "RPBE": 779.73, "PBEsol": 779.72}, "shifts": [{"from": "free CCTBA's Co bonded to 5 C and Co", "eV": {"r²SCAN": -3.07, "RPBE": -3.04, "PBEsol": -3.04}, "initial-state_part_in_r²SCAN_eV": -0.8, "final-state_part_in_r²SCAN_eV": -2.27}], "in_r²SCAN": {"bader_charge_without_and_with_the_hole_e": [0.19, 0.2], "species'_gain_of_bader_electrons_with_the_hole": 0.74, "correction_for_the_hole's_images_already_included_eV": 0.0}}, {"line": "C 1s", "atom": "C2", "which_is": "C in CO, bonded to O, and to Al of the surface", "atoms_like_it_with_itself": 1, "bond_lengths_ang": {"O": [1.14], "surface Al": [2.01]}, "height_over_the_clean_face's_outermost_heavy_atom_ang": 2.0, "binding_energy_eV": {"r²SCAN": 285.77, "RPBE": 285.56, "PBEsol": 285.78}, "shifts": [{"from": "free CCTBA's C bonded to O and Co (the mean of 6 such atoms, at 293.23 eV in r²SCAN, which lie from 293.15 to 293.38)", "eV": {"r²SCAN": -3.39, "RPBE": -3.37, "PBEsol": -3.36}, "initial-state_part_in_r²SCAN_eV": -0.01, "final-state_part_in_r²SCAN_eV": -3.38}], "in_r²SCAN": {"bader_charge_without_and_with_the_hole_e": [0.63, -0.04], "species'_gain_of_bader_electrons_with_the_hole": 1.11, "correction_for_the_hole's_images_already_included_eV": 0.0}}, {"line": "O 1s", "atom": "O3", "which_is": "O in C11H10Co2O5, bonded to C", "atoms_like_it_with_itself": 5, "bond_lengths_ang": {"C": [1.15]}, "height_over_the_clean_face's_outermost_heavy_atom_ang": 2.8, "binding_energy_eV": {"r²SCAN": 532.94, "RPBE": 532.82, "PBEsol": 532.95}, "shifts": [{"from": "free CCTBA's O bonded to C", "eV": {"r²SCAN": -2.51, "RPBE": -2.52, "PBEsol": -2.49}, "initial-state_part_in_r²SCAN_eV": -0.18, "final-state_part_in_r²SCAN_eV": -2.33}], "in_r²SCAN": {"bader_charge_without_and_with_the_hole_e": [-1.2, -0.76], "species'_gain_of_bader_electrons_with_the_hole": 0.82, "range_of_the_like_atoms'_initial-state_shifts_from_this_one_eV": [-0.51, 0.3], "correction_for_the_hole's_images_already_included_eV": -0.01}}, {"line": "Co 2p3/2", "atom": "Co4", "which_is": "Co in C11H10Co2O5, bonded to 5 C, and to Al of the surface", "atoms_like_it_with_itself": 1, "bond_lengths_ang": {"C": [1.76, 1.76, 1.77, 1.99, 2.04], "surface Al": [2.86]}, "height_over_the_clean_face's_outermost_heavy_atom_ang": 3.5, "binding_energy_eV": {"r²SCAN": 780.41, "RPBE": 780.41, "PBEsol": 780.42}, "shifts": [{"from": "free CCTBA's Co bonded to 5 C and Co", "eV": {"r²SCAN": -2.39, "RPBE": -2.36, "PBEsol": -2.34}, "initial-state_part_in_r²SCAN_eV": -0.22, "final-state_part_in_r²SCAN_eV": -2.17}], "in_r²SCAN": {"bader_charge_without_and_with_the_hole_e": [0.4, 0.32], "species'_gain_of_bader_electrons_with_the_hole": 0.79, "correction_for_the_hole's_images_already_included_eV": -0.01}}, {"line": "C 1s", "atom": "C5", "which_is": "C in C11H10Co2O5, bonded to O and Co", "atoms_like_it_with_itself": 5, "bond_lengths_ang": {"O": [1.15], "Co": [1.77]}, "height_over_the_clean_face's_outermost_heavy_atom_ang": 3.1, "binding_energy_eV": {"r²SCAN": 286.59, "RPBE": 286.37, "PBEsol": 286.6}, "shifts": [{"from": "free CCTBA's C bonded to O and Co (the mean of 6 such atoms, at 293.23 eV in r²SCAN, which lie from 293.15 to 293.38)", "eV": {"r²SCAN": -2.57, "RPBE": -2.56, "PBEsol": -2.55}, "initial-state_part_in_r²SCAN_eV": -0.02, "final-state_part_in_r²SCAN_eV": -2.55}], "in_r²SCAN": {"bader_charge_without_and_with_the_hole_e": [0.93, 0.25], "species'_gain_of_bader_electrons_with_the_hole": 0.9, "range_of_the_like_atoms'_initial-state_shifts_from_this_one_eV": [-0.26, 0.2], "correction_for_the_hole's_images_already_included_eV": 0.0}}, {"line": "C 1s", "atom": "C6", "which_is": "C in C11H10Co2O5, bonded to 2 C and 2 Co", "atoms_like_it_with_itself": 1, "bond_lengths_ang": {"C": [1.33, 1.51], "Co": [1.98, 2.04]}, "height_over_the_clean_face's_outermost_heavy_atom_ang": 4.0, "doubt": "The hole draws much of an electron from the slab, although it lies over 4 Å above the surface. That state may be weak in a spectrum, whose main line would then lie higher.", "binding_energy_eV": {"r²SCAN": 284.25, "RPBE": 284.26, "PBEsol": 284.47}, "shifts": [{"from": "free CCTBA's C bonded to 2 C and 2 Co", "eV": {"r²SCAN": -2.0, "RPBE": -2.01, "PBEsol": -1.99}, "initial-state_part_in_r²SCAN_eV": 0.02, "final-state_part_in_r²SCAN_eV": -2.02}], "in_r²SCAN": {"bader_charge_without_and_with_the_hole_e": [-0.21, -1.21], "species'_gain_of_bader_electrons_with_the_hole": 0.8, "correction_for_the_hole's_images_already_included_eV": -0.02}}, {"line": "C 1s", "atom": "C7", "which_is": "C in C11H10Co2O5, bonded to H, C and 2 Co", "atoms_like_it_with_itself": 1, "bond_lengths_ang": {"H": [1.08], "C": [1.33], "Co": [1.93, 1.99]}, "height_over_the_clean_face's_outermost_heavy_atom_ang": 4.3, "doubt": "The hole draws much of an electron from the slab, although it lies over 4 Å above the surface. That state may be weak in a spectrum, whose main line would then lie higher.", "binding_energy_eV": {"r²SCAN": 284.23, "RPBE": 284.24, "PBEsol": 284.4}, "shifts": [{"from": "free CCTBA's C bonded to H, C and 2 Co", "eV": {"r²SCAN": -1.88, "RPBE": -1.89, "PBEsol": -1.88}, "initial-state_part_in_r²SCAN_eV": 0.03, "final-state_part_in_r²SCAN_eV": -1.91}], "in_r²SCAN": {"bader_charge_without_and_with_the_hole_e": [-0.31, -1.24], "species'_gain_of_bader_electrons_with_the_hole": 0.81, "correction_for_the_hole's_images_already_included_eV": -0.02}}, {"line": "C 1s", "atom": "C8", "which_is": "C in C11H10Co2O5, bonded to 3 H and C", "atoms_like_it_with_itself": 3, "bond_lengths_ang": {"H": [1.09, 1.09, 1.09], "C": [1.53]}, "height_over_the_clean_face's_outermost_heavy_atom_ang": 3.6, "binding_energy_eV": {"r²SCAN": 284.65, "RPBE": 284.66, "PBEsol": 284.62}, "shifts": [{"from": "free CCTBA's C bonded to 3 H and C", "eV": {"r²SCAN": -1.76, "RPBE": -1.77, "PBEsol": -1.77}, "initial-state_part_in_r²SCAN_eV": -0.12, "final-state_part_in_r²SCAN_eV": -1.64}], "in_r²SCAN": {"bader_charge_without_and_with_the_hole_e": [-0.05, -1.12], "species'_gain_of_bader_electrons_with_the_hole": 0.61, "range_of_the_like_atoms'_initial-state_shifts_from_this_one_eV": [-0.02, 0.1], "correction_for_the_hole's_images_already_included_eV": -0.07}}, {"line": "Al 2p3/2", "atom": "Al9", "which_is": "surface Al bonded to 6 Al, and to 2 Co of the species", "atoms_like_it_with_itself": 1, "bond_lengths_ang": {"Al": [2.82, 2.84, 2.86, 2.88, 2.91, 2.93], "species Co": [2.81, 2.86]}, "height_over_the_clean_face's_outermost_heavy_atom_ang": 0.7, "binding_energy_eV": {"r²SCAN": 72.93, "RPBE": 72.98, "PBEsol": 73.0}, "shifts": [{"from": "the substrate's own line", "eV": {"r²SCAN": 0.28, "RPBE": 0.33, "PBEsol": 0.35}, "initial-state_part_in_r²SCAN_eV": 0.4, "final-state_part_in_r²SCAN_eV": -0.12}], "in_r²SCAN": {"bader_charge_without_and_with_the_hole_e": [0.39, -0.78], "correction_for_the_hole's_images_already_included_eV": 0.0}}, {"line": "Al 2p3/2", "atom": "Al10", "which_is": "surface Al bonded to 9 Al, and to C of the species", "atoms_like_it_with_itself": 1, "bond_lengths_ang": {"Al": "2.81 to 2.89", "species C": [2.01]}, "height_over_the_clean_face's_outermost_heavy_atom_ang": 0.0, "binding_energy_eV": {"r²SCAN": 72.91, "RPBE": 72.91, "PBEsol": 72.89}, "shifts": [{"from": "the substrate's own line", "eV": {"r²SCAN": 0.26, "RPBE": 0.27, "PBEsol": 0.25}, "initial-state_part_in_r²SCAN_eV": 0.16, "final-state_part_in_r²SCAN_eV": 0.1}], "in_r²SCAN": {"bader_charge_without_and_with_the_hole_e": [0.62, -0.72], "correction_for_the_hole's_images_already_included_eV": 0.0}}, {"line": "Al 2p3/2", "atom": "Al11", "which_is": "surface Al bonded to 8 Al, and to Co of the species", "atoms_like_it_with_itself": 2, "bond_lengths_ang": {"Al": "2.79 to 3.01", "species Co": [2.72]}, "height_over_the_clean_face's_outermost_heavy_atom_ang": 0.2, "binding_energy_eV": {"r²SCAN": 72.83, "RPBE": 72.86, "PBEsol": 72.86}, "shifts": [{"from": "the substrate's own line", "eV": {"r²SCAN": 0.18, "RPBE": 0.21, "PBEsol": 0.22}, "initial-state_part_in_r²SCAN_eV": 0.21, "final-state_part_in_r²SCAN_eV": -0.03}], "in_r²SCAN": {"bader_charge_without_and_with_the_hole_e": [0.41, -0.98], "correction_for_the_hole's_images_already_included_eV": 0.0}}], "agreement_of_the_functionals": {"shifts_whose_sign_they_agree_on": 11, "shifts_whose_sign_they_disagree_on": 0, "their_mean_span": "0.03 eV, or 2% of the shifts' mean size"}, "clean_face's_top_atoms'_binding_energies_in_r²SCAN_eV": ["Al bonded to 9 Al, 0.0 Å deep: 72.58", "Al bonded to 12 Al, 2.3 Å deep: 72.63"], "structure": {"about": "In Å, with z along the outward normal. The atoms with lines are numbered, and the rest of the species and the slab's nearest atoms follow.", "cell_ang": [[11.281, 0.0, 0.0], [-5.641, 9.77, 0.0], [0.0, 0.0, 24.0]], "atoms": ["Co1 0.00 0.00 0.00", "C2 -6.23 1.60 -0.55", "O3 -4.65 -1.00 0.26", "Co4 -1.89 -1.59 0.92", "C5 -1.03 -3.08 0.50", "C6 -1.29 0.28 1.47", "C7 -0.37 -0.63 1.78", "C8 -2.73 2.30 1.07", "Al9 -1.75 -1.10 -1.89", "Al10 -5.99 1.38 -2.53", "Al11 -0.38 1.34 -2.33", "C -1.05 2.25 2.95", "C -2.04 1.42 2.11", "C -3.11 0.86 3.07", "O -6.36 1.71 0.58", "C 1.57 -0.76 0.19", "O 2.58 -1.12 0.63", "C 0.43 1.68 -0.05", "O 0.87 2.70 0.28", "O -0.43 -4.06 0.44", "C -2.46 -2.24 2.45", "O -2.82 -2.70 3.43", "C -3.52 -1.22 0.37", "H -1.59 3.07 3.43", "H -0.26 2.68 2.34", "H -0.60 1.64 3.73", "H -2.66 0.20 3.82", "H -3.58 1.69 3.59", "H -3.88 0.31 2.54", "H -2.00 2.79 0.42", "H -3.39 1.70 0.44", "H -3.33 3.07 1.55", "H 0.26 -0.97 2.58", "Al 1.03 -1.07 -2.34", "Al -3.17 1.33 -2.62", "Al -8.80 1.39 -2.69", "Al -4.58 3.82 -2.62", "Al -7.41 3.83 -2.63", "Al -4.58 -1.07 -2.67", "Al -1.77 3.80 -2.60", "Al -7.41 -1.07 -2.64", "Al -0.39 -0.27 -4.69", "Al -4.60 2.18 -4.90", "Al -0.37 -3.48 -2.67", "Al -7.40 2.18 -4.91", "Al -3.18 -3.50 -2.62", "Al 1.05 3.82 -2.64", "Al -6.01 -0.24 -4.92", "Al -13.03 2.16 -4.89", "Al -10.27 2.16 -4.90", "Al -1.78 -2.66 -4.91", "Al -3.16 -0.27 -4.91"]}, "run_times": ["the ground state of a slab in VASP, in PBEsol and then RPBE and then r²SCAN (94 atoms): 1,062 s on 16 vCPUs (AMD EPYC).", "a core hole of a slab in VASP, in PBEsol and then RPBE and then r²SCAN, 11 runs (94 atoms): 560 to 1,408 s each on 16 vCPUs (AMD EPYC, Intel Xeon)."]}